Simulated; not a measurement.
{"material": "TiIr₃ on GaN(10-10)", "family": "contacts to nitride semiconductors", "design": {"semiconductor": "GaN", "face": "(10-10)", "contact": "TiIr3"}, "name": "TiIr₃ on GaN(10-10)", "semiconductor": "GaN", "semiconductor_face": "(10-10)", "contact": "TiIr3", "contact_structure": "relaxed from COD 1523588", "contact_space_group": "Pm-3m", "spin": "none, so any magnetic order is left out", "terminating_element": null, "segregated_element": null, "method": "Periodic cells of alternating semiconductor and contact, each with two interfaces and its own orientation of the contact, which takes the strain. The learned potential PET-MAD chose each cell's endings and arrangement. Our DFT code then relaxed all but the semiconductor's middle in r²SCAN (PAW, 480 eV). A barrier joins r²SCAN's Fermi level to the bulk's HSE06 band edges through the electrostatic potential in that middle, with spin–orbit coupling in the valence edge. It and the interface energy are means of the cell's two interfaces. The interface energy is against the bulk semiconductor and the strained contact, whose strain energy is the learned potential's, at the chemical potentials given, which are in the middle of any range that is left free, and against the pure element for any added atoms. That with no reservoir has each cell at the potentials that favour it least, of those that the two crystals allow. A relaxation has settled once its forces are under 0.12 eV/Å and the next step promises under 0.03 eV, or once they are under 0.35 eV/Å and two steps have gained under 0.03 eV.", "check_against_measurements": {"summary": "This method failed its comparison with measurements on such contacts. Against published electron barriers of 13 contacts on GaN and AlN, it was 1.16 eV off (root mean square), though studies of n-type and p-type layers differ by more than that among themselves. Within one study, the difference between two contacts was 1.00 eV off, which is worse than the 0.42 eV of predicting none. AlGaN₂, BN, most compounds and interface energies are unchecked. That comparison came before the search was made to favour stoichiometric faces, and a rerun of most of its cases was still worse than predicting none. The calculated gaps of GaN and AlN are 3.15 and 5.61 eV, against a measured 3.43 (Liu et al., MRS Proceedings) and 6.02 (Physical Review B 82, 075208, 2010). So these values are this method's, and aren't known to be a real contact's.", "properties": {}}, "notes": ["with one cell, the barrier is that of the arrangement found, and another search could give a different one", "every interface is clean and at 0 K; the search lets the outer 3 to 4 Å of each crystal mix, which for a reactive metal can take up most or all of the contact, as that may be only 11 Å thick", "the search is short and can miss the lowest arrangement, and the barriers have no image lowering or band bending", "the k-mesh is shifted to leave out the zone's centre, so states at a band's very edge aren't sampled; a negative barrier means that the Fermi level lies in the band, and its size is rough", "VASP supplied the band edges' small steps from the k-mesh to the true extrema, and the spin–orbit shift", "in choosing the cells, any more or less N than a stoichiometric face has was priced at whichever end of the semiconductor's range of chemical potentials favours it least"], "electron_barrier_eV": 1.1, "hole_barrier_eV": 2.05, "hse06_band_gap_eV": 3.15, "interface_energy_J_per_m2": 2.11, "interface_energy_with_no_reservoir_J_per_m2": 2.79, "values_are": "means over the cells", "cells_without_a_result": 0, "barrier_standard_error_eV": 0.27, "barrier_standard_error_is": "from the 0.27 eV by which such a contact's cells usually scatter", "chemical_potentials_against_the_elements_eV": {"Ga": -0.65, "N": -0.65, "Ti": -1.57, "Ir": -0.52}, "cells": [{"contact_face": "(111)", "contact_strains_percent": [1.4, -4.6], "area_angstrom2": 49.7, "formula": "Ga48Ir34N48Ti14", "electron_barrier_eV": 1.1, "hole_barrier_eV": 2.05, "interface_energy_J_per_m2": 2.11, "k_mesh": [6, 4, 1], "largest_force_eV_per_angstrom": 0.08, "relaxation_settled": true, "thickest_mixed_layer_angstrom": 0.0, "contact_atoms": 48, "contact_atoms_over_3.6_angstrom_from_the_semiconductors": 32, "structure_from_the_learned_potential": {"lattice_angstrom": [[0.0, 5.194, 0.0], [-9.565, 0.0, 0.0], [3.418, 0.047, 35.951]], "species": ["Ti", "Ti", "Ir", "Ir", "Ir", "Ir", "Ir", "Ir", "Ti", "Ir", "Ir", "Ir", "Ir", "Ti", "Ir", "Ti", "N", "Ga", "Ga", "Ga", "N", "N", "Ga", "Ga", "N", "N", "Ga", "N", "N", "N", "Ga", "Ga", "N", "Ga", "N", "Ga", "N", "N", "Ga", "Ga", "Ga", "N", "Ga", "N", "Ga", "N", "Ga", "N", "Ga", "N", "Ga", "N", "Ga", "N", "Ga", "N", "Ga", "N", "Ga", "N", "Ga", "N", "Ga", "N", "Ga", "N", "Ga", "N", "Ga", "N", "Ga", "N", "Ga", "N", "Ga", "N", "Ga", "N", "Ga", "N", "Ga", "N", "Ga", "N", "Ga", "N", "Ga", "N", "Ga", "Ga", "N", "N", "Ga", "N", "Ga", "N", "Ga", "Ga", "N", "N", "N", "Ga", "N", "N", "Ga", "Ga", "N", "N", "Ga", "Ga", "Ga", "N", "Ti", "Ir", "Ti", "Ir", "Ir", "Ir", "Ir", "Ti", "Ir", "Ir", "Ir", "Ir", "Ir", "Ir", "Ti", "Ti", "Ti", "Ti", "Ir", "Ir", "Ir", "Ir", "Ir", "Ir", "Ti", "Ti", "Ir", "Ir", "Ir", "Ir", "Ir", "Ir"], "cartesian_positions_angstrom": [[-8.895, 4.408, -14.627], [-4.095, 1.832, -14.62], [-1.736, 0.55, -14.628], [-4.162, 4.398, -14.662], [-6.576, 0.457, -14.625], [-6.482, 3.06, -14.579], [-1.682, 3.142, -14.541], [-8.905, 1.831, -14.546], [-2.741, 4.41, -12.588], [-2.644, 1.804, -12.442], [-5.0, 0.557, -12.509], [-7.419, 4.352, -12.404], [-0.283, 0.442, -12.37], [-7.313, 1.78, -12.463], [-4.967, 3.124, -12.178], [-0.283, 3.091, -11.75], [-8.07, 3.127, -10.397], [-4.791, 0.047, -10.11], [-1.518, 0.093, -10.142], [-8.048, 5.234, -10.142], [-4.803, 3.264, -10.097], [-1.518, 3.24, -10.156], [-6.416, 2.588, -9.28], [-3.17, 2.599, -9.273], [-3.146, 0.641, -9.206], [-6.432, 0.636, -9.206], [-9.561, 2.565, -9.081], [-9.54, 0.636, -9.073], [-6.408, 3.229, -7.424], [-3.18, 3.228, -7.406], [-3.178, 5.184, -7.362], [-6.39, 5.188, -7.36], [-9.553, 3.237, -7.313], [-9.56, 5.185, -7.262], [-4.785, 0.633, -6.466], [-4.788, 2.596, -6.482], [-1.605, 0.637, -6.417], [-7.956, 0.637, -6.407], [-1.62, 2.589, -6.424], [-7.945, 2.586, -6.414], [-4.783, 0.001, -4.607], [-4.786, 3.233, -4.632], [-1.598, -0.002, -4.578], [-1.596, 3.239, -4.601], [-7.965, -0.003, -4.573], [-7.969, 3.24, -4.595], [-6.377, 2.599, -3.682], [-6.377, 0.642, -3.682], [-3.188, 2.599, -3.682], [-3.188, 0.642, -3.682], [0.0, 2.599, -3.682], [0.0, 0.642, -3.682], [-3.188, 0.002, -1.841], [-3.188, 3.239, -1.841], [0.0, 0.002, -1.841], [0.0, 3.239, -1.841], [-6.377, 0.002, -1.841], [-6.377, 3.239, -1.841], [-4.783, 2.599, -0.92], [-4.783, 0.642, -0.92], [-1.594, 2.599, -0.92], [-1.594, 0.642, -0.92], [-7.971, 2.599, -0.92], [-7.971, 0.642, -0.92], [-1.594, 0.002, 0.92], [-1.594, 3.239, 0.92], [-7.971, 0.002, 0.92], [-7.971, 3.239, 0.92], [-4.783, 0.002, 0.92], [-4.783, 3.239, 0.92], [-3.188, 2.599, 1.841], [-3.188, 0.642, 1.841], [0.0, 2.599, 1.841], [0.0, 0.642, 1.841], [-6.377, 2.599, 1.841], [-6.377, 0.642, 1.841], [0.0, 0.002, 3.682], [0.0, 3.239, 3.682], [-6.377, 0.002, 3.682], [-6.377, 3.239, 3.682], [-3.188, 0.002, 3.682], [-3.188, 3.239, 3.682], [-1.599, 2.596, 4.573], [-1.598, 0.645, 4.595], [-7.966, 2.598, 4.579], [-7.97, 0.644, 4.602], [-4.782, 2.6, 4.607], [-4.78, 0.638, 4.631], [-1.619, 5.189, 6.414], [-7.946, 5.194, 6.428], [-1.61, 3.24, 6.405], [-7.96, 3.241, 6.418], [-4.776, 5.2, 6.482], [-4.781, 3.238, 6.464], [-0.006, 2.597, 7.262], [-0.016, 0.649, 7.316], [-3.176, 2.6, 7.356], [-6.385, 2.597, 7.362], [-6.383, 0.64, 7.404], [-3.156, 0.642, 7.425], [-0.029, 3.246, 9.072], [-0.007, 5.175, 9.089], [-3.136, 3.251, 9.198], [-6.417, 3.253, 9.206], [-6.389, 5.212, 9.271], [-3.149, 5.201, 9.283], [-8.046, 0.657, 10.132], [-4.759, 0.689, 10.1], [-1.522, 2.658, 10.132], [-8.045, 2.697, 10.133], [-4.772, 2.667, 10.115], [-1.494, 0.534, 10.426], [-9.21, 0.518, 11.764], [-4.547, 0.576, 12.181], [-2.19, 4.427, 12.444], [-9.211, 3.069, 12.381], [-2.085, 1.799, 12.397], [-4.499, 3.2, 12.511], [-6.852, 4.445, 12.462], [-6.764, 1.861, 12.594], [-0.595, 4.468, 14.551], [-7.822, 0.589, 14.549], [-3.016, 0.505, 14.576], [-2.923, 3.098, 14.628], [-5.335, 1.847, 14.665], [-7.768, 3.189, 14.639], [-5.409, 4.474, 14.621], [-0.614, 1.85, 14.626], [-8.594, 4.465, 16.894], [-3.792, 1.853, 16.92], [-8.608, 1.861, 16.836], [-3.829, 4.447, 16.851], [-1.403, 3.169, 16.859], [-6.228, 0.557, 16.847], [-1.436, 0.563, 16.834], [-6.2, 3.153, 16.869], [-7.06, 1.867, 19.054], [-2.294, 4.449, 19.026], [-7.04, 4.459, 19.12], [-2.252, 1.849, 19.101], [-9.448, 0.554, 19.087], [-4.646, 3.16, 19.122], [-9.418, 3.153, 19.11], [-4.679, 0.574, 19.096]]}, "structure_relaxed_in_r2scan": {"lattice_angstrom": [[0.0, 5.194, 0.0], [-9.565, 0.0, 0.0], [3.528, 0.021, 35.993]], "species": ["Ti", "Ti", "Ir", "Ir", "Ir", "Ir", "Ir", "Ir", "Ti", "Ir", "Ir", "Ir", "Ir", "Ti", "Ir", "Ti", "N", "Ga", "Ga", "Ga", "N", "N", "Ga", "Ga", "N", "N", "Ga", "N", "N", "N", "Ga", "Ga", "N", "Ga", "N", "Ga", "N", "N", "Ga", "Ga", "Ga", "N", "Ga", "N", "Ga", "N", "Ga", "N", "Ga", "N", "Ga", "N", "Ga", "N", "Ga", "N", "Ga", "N", "Ga", "N", "Ga", "N", "Ga", "N", "Ga", "N", "Ga", "N", "Ga", "N", "Ga", "N", "Ga", "N", "Ga", "N", "Ga", "N", "Ga", "N", "Ga", "N", "Ga", "N", "Ga", "N", "Ga", "N", "Ga", "Ga", "N", "N", "Ga", "N", "Ga", "N", "Ga", "Ga", "N", "N", "N", "Ga", "N", "N", "Ga", "Ga", "N", "N", "Ga", "Ga", "Ga", "N", "Ti", "Ir", "Ti", "Ir", "Ir", "Ir", "Ir", "Ti", "Ir", "Ir", "Ir", "Ir", "Ir", "Ir", "Ti", "Ti", "Ti", "Ti", "Ir", "Ir", "Ir", "Ir", "Ir", "Ir", "Ti", "Ti", "Ir", "Ir", "Ir", "Ir", "Ir", "Ir"], "cartesian_positions_angstrom": [[-9.009, 4.448, -14.662], [-4.19, 1.856, -14.662], [-1.82, 0.583, -14.634], [-4.252, 4.438, -14.684], [-6.678, 0.52, -14.623], [-6.578, 3.123, -14.609], [-1.791, 3.182, -14.607], [-8.99, 1.888, -14.579], [-2.817, 4.48, -12.625], [-2.73, 1.881, -12.501], [-5.091, 0.603, -12.505], [-7.526, 4.426, -12.43], [-0.366, 0.507, -12.397], [-7.422, 1.877, -12.461], [-5.036, 3.172, -12.174], [-0.435, 3.093, -11.774], [-8.03, 3.127, -10.39], [-4.762, 0.062, -10.128], [-1.49, 0.075, -10.151], [-7.999, 5.242, -10.154], [-4.782, 3.289, -10.086], [-1.502, 3.242, -10.077], [-6.397, 2.598, -9.292], [-3.159, 2.603, -9.263], [-3.121, 0.646, -9.202], [-6.394, 0.647, -9.181], [-9.512, 2.565, -9.114], [-9.509, 0.634, -9.08], [-6.392, 3.231, -7.408], [-3.172, 3.23, -7.386], [-3.163, 5.186, -7.372], [-6.372, 5.189, -7.361], [-9.533, 3.233, -7.315], [-9.543, 5.182, -7.283], [-4.767, 0.636, -6.455], [-4.779, 2.596, -6.482], [-1.588, 0.635, -6.416], [-7.943, 0.635, -6.401], [-1.599, 2.587, -6.439], [-7.936, 2.584, -6.419], [-4.781, 0.001, -4.613], [-4.785, 3.234, -4.621], [-1.597, -0.002, -4.588], [-1.594, 3.237, -4.599], [-7.965, -0.004, -4.58], [-7.967, 3.238, -4.588], [-6.377, 2.599, -3.682], [-6.377, 0.642, -3.682], [-3.188, 2.599, -3.682], [-3.188, 0.642, -3.682], [0.0, 2.599, -3.682], [0.0, 0.642, -3.682], [-3.188, 0.002, -1.841], [-3.188, 3.239, -1.841], [0.0, 0.002, -1.841], [0.0, 3.239, -1.841], [-6.377, 0.002, -1.841], [-6.377, 3.239, -1.841], [-4.783, 2.599, -0.92], [-4.783, 0.642, -0.92], [-1.594, 2.599, -0.92], [-1.594, 0.642, -0.92], [-7.971, 2.599, -0.92], [-7.971, 0.642, -0.92], [-1.594, 0.002, 0.92], [-1.594, 3.239, 0.92], [-7.971, 0.002, 0.92], [-7.971, 3.239, 0.92], [-4.783, 0.002, 0.92], [-4.783, 3.239, 0.92], [-3.188, 2.599, 1.841], [-3.188, 0.642, 1.841], [0.0, 2.599, 1.841], [0.0, 0.642, 1.841], [-6.377, 2.599, 1.841], [-6.377, 0.642, 1.841], [0.0, 0.002, 3.682], [0.0, 3.239, 3.682], [-6.377, 0.002, 3.682], [-6.377, 3.239, 3.682], [-3.188, 0.002, 3.682], [-3.188, 3.239, 3.682], [-1.6, 2.593, 4.58], [-1.598, 0.641, 4.587], [-7.968, 2.595, 4.589], [-7.972, 0.64, 4.6], [-4.784, 2.598, 4.612], [-4.78, 0.637, 4.621], [-1.626, 5.182, 6.419], [-7.965, 5.186, 6.441], [-1.62, 3.234, 6.4], [-7.975, 3.233, 6.417], [-4.785, 5.194, 6.481], [-4.797, 3.234, 6.452], [-0.021, 2.585, 7.283], [-0.031, 0.637, 7.316], [-3.192, 2.594, 7.358], [-6.4, 2.591, 7.372], [-6.39, 0.635, 7.386], [-3.171, 0.637, 7.406], [-0.055, 3.233, 9.08], [-0.052, 5.165, 9.118], [-3.17, 3.248, 9.176], [-6.439, 3.247, 9.202], [-6.401, 5.204, 9.262], [-3.164, 5.198, 9.291], [-8.059, 0.649, 10.069], [-4.777, 0.699, 10.086], [-1.568, 2.646, 10.146], [-8.07, 2.673, 10.145], [-4.797, 2.666, 10.128], [-1.532, 0.53, 10.392], [-9.087, 0.504, 11.785], [-4.501, 0.597, 12.174], [-2.114, 4.497, 12.451], [-9.163, 3.122, 12.398], [-2.005, 1.852, 12.429], [-4.442, 3.219, 12.501], [-6.799, 4.504, 12.507], [-6.716, 1.912, 12.625], [-0.544, 4.509, 14.576], [-7.744, 0.61, 14.607], [-2.954, 0.549, 14.607], [-2.856, 3.14, 14.62], [-5.281, 1.864, 14.684], [-7.714, 3.204, 14.636], [-5.34, 4.476, 14.663], [-0.524, 1.875, 14.664], [-8.551, 4.488, 16.893], [-3.757, 1.873, 16.921], [-8.556, 1.888, 16.87], [-3.771, 4.459, 16.876], [-1.366, 3.186, 16.874], [-6.166, 0.582, 16.877], [-1.378, 0.585, 16.866], [-6.165, 3.183, 16.883], [-7.024, 1.89, 19.099], [-2.252, 4.47, 19.071], [-7.018, 4.485, 19.123], [-2.238, 1.862, 19.116], [-9.41, 0.586, 19.109], [-4.631, 3.182, 19.126], [-9.408, 3.178, 19.117], [-4.643, 0.588, 19.118]]}}], "notes_on_the_results": {"notes": ["the search could add or remove atoms at the chemical potentials given, as if from a reservoir, and the interface energy includes what that gained; had the two crystals been their only source, with pure elements left over, the same cells would give 2.79 J/m², or less if those elements reacted in turn"]}, "run_times": ["structure search with the learned potential PET-MAD (144 atoms): 1,016 s on 16 vCPUs (AMD EPYC).", "r²SCAN relaxation in our DFT code (144 atoms): 400 s on 16 vCPUs (AMD EPYC).", "r²SCAN single point in our DFT code (144 atoms): 975 s on 16 vCPUs (AMD EPYC)."]}